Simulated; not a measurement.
{"material": "amorphous Zr₀.₆Be₀.₄O₁.₆ on 4H-SiC", "family": "amorphous insulators on GaN and silicon carbide", "design": {"channel": "4H-SiC", "host": "Zr", "guest": "Be", "share": 0.4, "nitrogen": 0}, "what": "one periodic stack of amorphous Zr₀.₆Be₀.₄O₁.₆ and 4H-SiC(0001), with two interfaces", "formula": "Be16Zr24C120H24O76Si120", "method": "Quenched from the melt with the learned potential PET-MAD, and partly relaxed in r²SCAN with the channel's inner planes held. The barriers use this stack's line-up, HSE06 edges for the channel, and dielectric-dependent PBE0 edges for the vibrating glass. The channel is two mirrored halves, whose backs are capped with hydrogen and face each other across a gap.", "check_against_measurements": {"summary": "Barriers for holes were compared with 18 photoemission values from three groups, mostly of simple oxides on GaN. A change of insulator within one group's values was 0.63 eV off, against 1.03 eV for predicting no change, but among the metal oxides alone it was hardly better than predicting no change. Barriers for electrons failed the same check (1.6 eV off, no better than no change), and oxynitrides, the interface's own dipole and the other properties are unchecked.", "properties": {"barrier for holes": {"bar": "missed, with an error in a change of 0.63 eV, where 0.5 was allowed and predicting no change gives 1.03", "least_change_taken_as_resolved": "0.65 eV"}}, "failed": {"barrier for electrons": "an error in a change of 1.63 eV, against a bar of 0.50 and 1.60 for predicting no change"}}, "known_limit": "Against 12 measured cases on GaN and SiC, ten of this method's conduction edges were within about 0.8 eV, as often high as low. MgO's was about 3 eV too low, and that of an oxide of Al and Ti 1.5 eV too high. So a change in the barrier for electrons between insulators was no better than predicting none.", "caveats": ["By our own rule, a cell is partly crystallised if its cations' strongest Bragg peak is over half a perfect crystal's. Glassy ones have 0.15 to 0.4 of it, and some lie between.", "The hybrid's gaps of these glasses can miss those of real films by about 2 eV either way. Silica's is 9.9 eV against a measured 8.9 (Afanas'ev and Stesmans, 2000), and MgO's barriers on GaN are 2.3 eV for holes and 0.1 for electrons, against a measured 1.2 and 2.8 (Supardan and colleagues, 2019)."], "quench_ps": 13.8, "partly_crystallised": false, "strongest_bragg_peak_of_the_cations": 0.337, "barriers_ev": {"electrons": 0.617, "holes": 2.268}, "r2scan_gap_at_one_k_point_ev": 2.555, "largest_force_left_ev_angstrom": 0.117, "structure_from_learned_potential": {"lattice_angstrom": [[9.228, 5.328, 0.0], [-9.228, 5.328, 0.0], [0.0, 0.0, 43.927]], "sites_fractional": [["Si", 0.994, 0.508, 0.6236], ["Si", 0.1699, 0.84, 0.6235], ["Si", 0.0052, 0.0058, 0.6247], ["Si", 0.1628, 0.3328, 0.6232], ["Si", 0.3245, 0.6612, 0.6235], ["Si", 0.3385, 0.1686, 0.6245], ["Si", 0.4924, 0.4987, 0.6258], ["Si", 0.667, 0.8354, 0.6229], ["Si", 0.5071, 0.0013, 0.6259], ["Si", 0.668, 0.3373, 0.6213], ["Si", 0.829, 0.6715, 0.6225], ["Si", 0.8356, 0.1683, 0.6238], ["C", 0.1636, 0.6702, 0.6093], ["C", 0.3391, 0.0031, 0.6103], ["C", 0.1703, 0.1691, 0.6098], ["C", 0.3298, 0.4984, 0.6094], ["C", 0.4968, 0.8309, 0.6105], ["C", 0.4992, 0.3364, 0.6098], ["C", 0.6603, 0.6659, 0.6097], ["C", 0.8362, 0.0022, 0.6094], ["C", 0.6689, 0.1687, 0.6096], ["C", 0.8312, 0.5058, 0.608], ["C", 0.0004, 0.8371, 0.6102], ["C", 0.998, 0.3387, 0.6104], ["Si", 0.1661, 0.6673, 0.5664], ["Si", 0.3349, 0.0006, 0.567], ["Si", 0.1675, 0.1669, 0.5667], ["Si", 0.3331, 0.4996, 0.5665], ["Si", 0.4991, 0.8329, 0.567], ["Si", 0.4992, 0.334, 0.5666], ["Si", 0.6648, 0.6659, 0.5666], ["Si", 0.8341, 0.0004, 0.5665], ["Si", 0.6669, 0.1664, 0.5666], ["Si", 0.8333, 0.5011, 0.5658], ["Si", 0.0001, 0.8342, 0.5667], ["Si", 0.9994, 0.3344, 0.5668], ["C", 0.1667, 0.5, 0.5523], ["C", 0.3333, 0.8333, 0.5523], ["C", 0.1667, 1.0, 0.5523], ["C", 0.3333, 0.3333, 0.5523], ["C", 0.5, 0.6667, 0.5523], ["C", 0.5, 0.1667, 0.5523], ["C", 0.6667, 0.5, 0.5523], ["C", 0.8333, 0.8333, 0.5523], ["C", 0.6667, 1.0, 0.5523], ["C", 0.8333, 0.3333, 0.5523], ["C", 0.0, 0.6667, 0.5523], ["C", 0.0, 0.1667, 0.5523], ["Si", 0.1667, 0.5, 0.5092], ["Si", 0.3333, 0.8333, 0.5092], ["Si", 0.1667, 1.0, 0.5092], ["Si", 0.3333, 0.3333, 0.5092], ["Si", 0.5, 0.6667, 0.5092], ["Si", 0.5, 0.1667, 0.5092], ["Si", 0.6667, 0.5, 0.5092], ["Si", 0.8333, 0.8333, 0.5092], ["Si", 0.6667, 1.0, 0.5092], ["Si", 0.8333, 0.3333, 0.5092], ["Si", 0.0, 0.6667, 0.5092], ["Si", 0.0, 0.1667, 0.5092], ["C", 0.1667, 0.6667, 0.4949], ["C", 0.3333, 0.0, 0.4949], ["C", 0.1667, 0.1667, 0.4949], ["C", 0.3333, 0.5, 0.4949], ["C", 0.5, 0.8333, 0.4949], ["C", 0.5, 0.3333, 0.4949], ["C", 0.6667, 0.6667, 0.4949], ["C", 0.8333, 0.0, 0.4949], ["C", 0.6667, 0.1667, 0.4949], ["C", 0.8333, 0.5, 0.4949], ["C", 0.0, 0.8333, 0.4949], ["C", 0.0, 0.3333, 0.4949], ["Si", 0.1667, 0.6667, 0.4519], ["Si", 0.3333, 0.0, 0.4519], ["Si", 0.1667, 0.1667, 0.4519], ["Si", 0.3333, 0.5, 0.4519], ["Si", 0.5, 0.8333, 0.4519], ["Si", 0.5, 0.3333, 0.4519], ["Si", 0.6667, 0.6667, 0.4519], ["Si", 0.8333, 0.0, 0.4519], ["Si", 0.6667, 0.1667, 0.4519], ["Si", 0.8333, 0.5, 0.4519], ["Si", 0.0, 0.8333, 0.4519], ["Si", 0.0, 0.3333, 0.4519], ["C", 1.0, 0.5, 0.4377], ["C", 0.1667, 0.8333, 0.4377], ["C", 0.0, 0.0, 0.4377], ["C", 0.1667, 0.3333, 0.4377], ["C", 0.3333, 0.6667, 0.4377], ["C", 0.3333, 0.1667, 0.4377], ["C", 0.5, 0.5, 0.4377], ["C", 0.6667, 0.8333, 0.4377], ["C", 0.5, 1.0, 0.4377], ["C", 0.6667, 0.3333, 0.4377], ["C", 0.8333, 0.6667, 0.4377], ["C", 0.8333, 0.1667, 0.4377], ["Si", 1.0, 0.5, 0.3946], ["Si", 0.1667, 0.8333, 0.3946], ["Si", 0.0, 0.0, 0.3946], ["Si", 0.1667, 0.3333, 0.3946], ["Si", 0.3333, 0.6667, 0.3946], ["Si", 0.3333, 0.1667, 0.3946], ["Si", 0.5, 0.5, 0.3946], ["Si", 0.6667, 0.8333, 0.3946], ["Si", 0.5, 1.0, 0.3946], ["Si", 0.6667, 0.3333, 0.3946], ["Si", 0.8333, 0.6667, 0.3946], ["Si", 0.8333, 0.1667, 0.3946], ["C", 0.1667, 0.6667, 0.3802], ["C", 0.3333, 0.0, 0.3802], ["C", 0.1667, 0.1667, 0.3802], ["C", 0.3333, 0.5, 0.3802], ["C", 0.5, 0.8333, 0.3802], ["C", 0.5, 0.3333, 0.3802], ["C", 0.6667, 0.6667, 0.3802], ["C", 0.8333, 0.0, 0.3802], ["C", 0.6667, 0.1667, 0.3802], ["C", 0.8333, 0.5, 0.3802], ["C", 0.0, 0.8333, 0.3802], ["C", 0.0, 0.3333, 0.3802], ["H", 0.1667, 0.6667, 0.3559], ["H", 0.3333, 0.0, 0.3559], ["H", 0.1667, 0.1667, 0.3559], ["H", 0.3333, 0.5, 0.3559], ["H", 0.5, 0.8333, 0.3559], ["H", 0.5, 0.3333, 0.3559], ["H", 0.6667, 0.6667, 0.3559], ["H", 0.8333, 0.0, 0.3559], ["H", 0.6667, 0.1667, 0.3559], ["H", 0.8333, 0.5, 0.3559], ["H", 0.0, 0.8333, 0.3559], ["H", 0.0, 0.3333, 0.3559], ["Si", 0.0038, 0.5025, 0.9985], ["Si", 0.1613, 0.8358, 0.9992], ["Si", 0.997, 0.9974, 0.0008], ["Si", 0.1635, 0.3348, 0.0004], ["Si", 0.3322, 0.6684, 0.9998], ["Si", 0.3319, 0.1696, 0.9981], ["Si", 0.5011, 0.4984, 0.9991], ["Si", 0.6605, 0.828, 0.9982], ["Si", 0.4925, 0.9993, 0.9973], ["Si", 0.6707, 0.3362, 0.9987], ["Si", 0.833, 0.6664, 0.003], ["Si", 0.833, 0.1657, 0.9994], ["C", 0.1663, 0.6699, 0.0132], ["C", 0.3293, 0.0019, 0.0131], ["C", 0.1651, 0.1672, 0.0137], ["C", 0.334, 0.501, 0.0135], ["C", 0.498, 0.8355, 0.0134], ["C", 0.5004, 0.3323, 0.0132], ["C", 0.6638, 0.6647, 0.0146], ["C", 0.8291, 0.9967, 0.0132], ["C", 0.6637, 0.1651, 0.0125], ["C", 0.836, 0.4998, 0.0145], ["C", 0.9987, 0.8341, 0.0159], ["C", 0.998, 0.3345, 0.0145], ["Si", 0.1665, 0.6672, 0.0568], ["Si", 0.3327, 0.0006, 0.0566], ["Si", 0.1667, 0.1667, 0.057], ["Si", 0.3338, 0.5004, 0.0569], ["Si", 0.4999, 0.8342, 0.0566], ["Si", 0.5001, 0.3329, 0.0567], ["Si", 0.6655, 0.6662, 0.0574], ["Si", 0.8322, 0.9991, 0.0568], ["Si", 0.6657, 0.1661, 0.0564], ["Si", 0.834, 0.4993, 0.0573], ["Si", 0.0003, 0.8338, 0.058], ["Si", 0.9995, 0.3337, 0.0572], ["C", 0.1667, 0.5, 0.0715], ["C", 0.3333, 0.8333, 0.0715], ["C", 0.1667, 1.0, 0.0715], ["C", 0.3333, 0.3333, 0.0715], ["C", 0.5, 0.6667, 0.0715], ["C", 0.5, 0.1667, 0.0715], ["C", 0.6667, 0.5, 0.0715], ["C", 0.8333, 0.8333, 0.0715], ["C", 0.6667, 1.0, 0.0715], ["C", 0.8333, 0.3333, 0.0715], ["C", 0.0, 0.6667, 0.0715], ["C", 0.0, 0.1667, 0.0715], ["Si", 0.1667, 0.5, 0.1146], ["Si", 0.3333, 0.8333, 0.1146], ["Si", 0.1667, 1.0, 0.1146], ["Si", 0.3333, 0.3333, 0.1146], ["Si", 0.5, 0.6667, 0.1146], ["Si", 0.5, 0.1667, 0.1146], ["Si", 0.6667, 0.5, 0.1146], ["Si", 0.8333, 0.8333, 0.1146], ["Si", 0.6667, 1.0, 0.1146], ["Si", 0.8333, 0.3333, 0.1146], ["Si", 0.0, 0.6667, 0.1146], ["Si", 0.0, 0.1667, 0.1146], ["C", 0.1667, 0.6667, 0.129], ["C", 0.3333, 0.0, 0.129], ["C", 0.1667, 0.1667, 0.129], ["C", 0.3333, 0.5, 0.129], ["C", 0.5, 0.8333, 0.129], ["C", 0.5, 0.3333, 0.129], ["C", 0.6667, 0.6667, 0.129], ["C", 0.8333, 0.0, 0.129], ["C", 0.6667, 0.1667, 0.129], ["C", 0.8333, 0.5, 0.129], ["C", 0.0, 0.8333, 0.129], ["C", 0.0, 0.3333, 0.129], ["Si", 0.1667, 0.6667, 0.172], ["Si", 0.3333, 0.0, 0.172], ["Si", 0.1667, 0.1667, 0.172], ["Si", 0.3333, 0.5, 0.172], ["Si", 0.5, 0.8333, 0.172], ["Si", 0.5, 0.3333, 0.172], ["Si", 0.6667, 0.6667, 0.172], ["Si", 0.8333, 0.0, 0.172], ["Si", 0.6667, 0.1667, 0.172], ["Si", 0.8333, 0.5, 0.172], ["Si", 0.0, 0.8333, 0.172], ["Si", 0.0, 0.3333, 0.172], ["C", 1.0, 0.5, 0.1862], ["C", 0.1667, 0.8333, 0.1862], ["C", 0.0, 0.0, 0.1862], ["C", 0.1667, 0.3333, 0.1862], ["C", 0.3333, 0.6667, 0.1862], ["C", 0.3333, 0.1667, 0.1862], ["C", 0.5, 0.5, 0.1862], ["C", 0.6667, 0.8333, 0.1862], ["C", 0.5, 1.0, 0.1862], ["C", 0.6667, 0.3333, 0.1862], ["C", 0.8333, 0.6667, 0.1862], ["C", 0.8333, 0.1667, 0.1862], ["Si", 1.0, 0.5, 0.2293], ["Si", 0.1667, 0.8333, 0.2293], ["Si", 0.0, 0.0, 0.2293], ["Si", 0.1667, 0.3333, 0.2293], ["Si", 0.3333, 0.6667, 0.2293], ["Si", 0.3333, 0.1667, 0.2293], ["Si", 0.5, 0.5, 0.2293], ["Si", 0.6667, 0.8333, 0.2293], ["Si", 0.5, 1.0, 0.2293], ["Si", 0.6667, 0.3333, 0.2293], ["Si", 0.8333, 0.6667, 0.2293], ["Si", 0.8333, 0.1667, 0.2293], ["C", 0.1667, 0.6667, 0.2436], ["C", 0.3333, 0.0, 0.2436], ["C", 0.1667, 0.1667, 0.2436], ["C", 0.3333, 0.5, 0.2436], ["C", 0.5, 0.8333, 0.2436], ["C", 0.5, 0.3333, 0.2436], ["C", 0.6667, 0.6667, 0.2436], ["C", 0.8333, 0.0, 0.2436], ["C", 0.6667, 0.1667, 0.2436], ["C", 0.8333, 0.5, 0.2436], ["C", 0.0, 0.8333, 0.2436], ["C", 0.0, 0.3333, 0.2436], ["H", 0.1667, 0.6667, 0.268], ["H", 0.3333, 0.0, 0.268], ["H", 0.1667, 0.1667, 0.268], ["H", 0.3333, 0.5, 0.268], ["H", 0.5, 0.8333, 0.268], ["H", 0.5, 0.3333, 0.268], ["H", 0.6667, 0.6667, 0.268], ["H", 0.8333, 0.0, 0.268], ["H", 0.6667, 0.1667, 0.268], ["H", 0.8333, 0.5, 0.268], ["H", 0.0, 0.8333, 0.268], ["H", 0.0, 0.3333, 0.268], ["O", 0.8378, 0.1474, 0.6613], ["O", 0.5438, 0.0049, 0.662], ["O", 0.031, 0.3775, 0.8302], ["Be", 0.7291, 0.7443, 0.6777], ["O", 0.5179, 0.366, 0.7372], ["O", 0.8464, 0.6788, 0.9661], ["O", 0.3758, 0.1018, 0.7223], ["O", 0.3062, 0.3755, 0.8375], ["Be", 0.0461, 0.7052, 0.7433], ["O", 0.1294, 0.9452, 0.7914], ["Zr", 0.4307, 0.4714, 0.8837], ["O", 0.9028, 0.7788, 0.9173], ["Be", 0.4895, 0.6992, 0.947], ["O", 0.7458, 0.1896, 0.8992], ["Be", 0.8075, 0.5161, 0.6733], ["O", 0.0174, 0.5027, 0.9607], ["Be", 0.7255, 0.7168, 0.8029], ["O", 0.9887, 0.6309, 0.8118], ["O", 0.7944, 0.8834, 0.7958], ["Zr", 0.2245, 0.8306, 0.8032], ["O", 0.6839, 0.8462, 0.6605], ["O", 0.1618, 0.0259, 0.9109], ["O", 0.2853, 0.3337, 0.9153], ["O", 0.3494, 0.2912, 0.7817], ["O", 0.9719, 0.5332, 0.6606], ["O", 0.3373, 0.6673, 0.9622], ["Zr", 0.3479, 0.6538, 0.7589], ["O", 0.0006, 0.5643, 0.723], ["O", 0.2165, 0.76, 0.9051], ["O", 0.5295, 0.3626, 0.8537], ["O", 0.4304, 0.0165, 0.7926], ["O", 0.0136, 0.0038, 0.7208], ["Zr", 0.6028, 0.9545, 0.7947], ["Be", 0.6842, 0.6983, 0.857], ["Be", 0.6857, 0.0068, 0.6743], ["O", 0.5259, 0.3721, 0.9136], ["O", 0.7296, 0.0493, 0.8296], ["O", 0.9633, 0.1055, 0.899], ["Be", 0.8334, 0.9799, 0.8314], ["O", 0.3569, 0.1655, 0.6621], ["Zr", 0.6966, 0.591, 0.7399], ["O", 0.9944, 0.1162, 0.8385], ["O", 0.7268, 0.4954, 0.704], ["O", 0.6957, 0.357, 0.9616], ["Zr", 0.5219, 0.1888, 0.7626], ["Zr", 0.6181, 0.2796, 0.8835], ["O", 0.7742, 0.3159, 0.8482], ["Be", 0.7022, 0.1211, 0.7302], ["Zr", 0.001, 0.1653, 0.6952], ["Zr", 0.5046, 0.4302, 0.8131], ["O", 0.8093, 0.6681, 0.6603], ["O", 0.2401, 0.2537, 0.7082], ["Be", 0.6605, 0.8613, 0.7253], ["Be", 0.9791, 0.8249, 0.9506], ["O", 0.795, 0.4589, 0.907], ["O", 0.7633, 0.6474, 0.83], ["Be", 0.3635, 0.3476, 0.747], ["Zr", 0.8716, 0.4175, 0.807], ["Be", 0.1609, 0.7634, 0.8716], ["Zr", 0.9693, 0.919, 0.8844], ["O", 0.4618, 0.9924, 0.9604], ["Zr", 0.2966, 0.4682, 0.6934], ["Zr", 0.3068, 0.5919, 0.8339], ["Zr", 0.1302, 0.2726, 0.808], ["Zr", 0.2168, 0.5711, 0.9202], ["O", 0.901, 0.719, 0.7543], ["O", 0.1889, 0.7214, 0.7651], ["O", 0.9309, 0.3801, 0.7683], ["O", 0.6468, 0.3572, 0.7915], ["O", 0.6355, 0.7987, 0.9618], ["O", 0.6491, 0.2194, 0.7187], ["O", 0.1551, 0.3316, 0.9635], ["O", 0.26, 0.5291, 0.8766], ["O", 0.47, 0.491, 0.6637], ["Be", 0.9254, 0.692, 0.8351], ["O", 0.7399, 0.0202, 0.7108], ["O", 0.3301, 0.1817, 0.9596], ["O", 0.0404, 0.7989, 0.859], ["O", 0.1788, 0.852, 0.661], ["O", 0.14, 0.8429, 0.9618], ["O", 0.6079, 0.6023, 0.7815], ["O", 0.5159, 0.6249, 0.8408], ["O", 0.2858, 0.6279, 0.6598], ["O", 0.0277, 0.0223, 0.6621], ["O", 0.5078, 0.4894, 0.9613], ["O", 0.2386, 0.7415, 0.8441], ["Zr", 0.1061, 0.1674, 0.9331], ["O", 0.4479, 0.0876, 0.8953], ["Zr", 0.9043, 0.2333, 0.8672], ["Zr", 0.7138, 0.5665, 0.9284], ["O", 0.6818, 0.3594, 0.6582], ["O", 0.8435, 0.1742, 0.9623], ["O", 0.0528, 0.3546, 0.7136], ["O", 0.6741, 0.1155, 0.7647], ["O", 0.7946, 0.8667, 0.858], ["Zr", 0.1446, 0.6765, 0.6901], ["Be", 0.4113, 0.3391, 0.9404], ["Be", 0.989, 0.425, 0.7364], ["O", 0.2906, 0.648, 0.7141], ["O", 0.4336, 0.6287, 0.916], ["O", 0.5574, 0.8268, 0.7522], ["O", 0.1338, 0.8287, 0.7171], ["O", 0.9982, 0.9841, 0.9632], ["O", 0.6937, 0.7436, 0.7124], ["Zr", 0.1946, 0.0203, 0.6968], ["O", 0.1476, 0.3225, 0.6605], ["O", 0.3837, 0.4991, 0.7367], ["Zr", 0.3158, 0.9746, 0.9279], ["O", 0.6502, 0.6205, 0.8891], ["Zr", 0.9806, 0.9502, 0.7671], ["Zr", 0.5361, 0.2859, 0.6952], ["Zr", 0.8513, 0.33, 0.9351], ["O", 0.2488, 0.4944, 0.791], ["O", 0.0221, 0.3863, 0.9047], ["O", 0.0296, 0.1519, 0.7724], ["O", 0.4093, 0.7677, 0.802]]}, "structure_after_r2scan": {"lattice_angstrom": [[9.228, 5.328, 0.0], [-9.228, 5.328, 0.0], [0.0, 0.0, 43.927]], "sites_fractional": [["Si", 0.9949, 0.5055, 0.6237], ["Si", 0.1701, 0.8378, 0.6236], ["Si", 0.0054, 0.0034, 0.6245], ["Si", 0.1627, 0.3322, 0.6229], ["Si", 0.3262, 0.6604, 0.6238], ["Si", 0.34, 0.1668, 0.6248], ["Si", 0.4931, 0.4967, 0.6258], ["Si", 0.6677, 0.8336, 0.6231], ["Si", 0.5074, 0.9994, 0.6261], ["Si", 0.6683, 0.3348, 0.6214], ["Si", 0.8298, 0.6694, 0.6226], ["Si", 0.8352, 0.1659, 0.6239], ["C", 0.1647, 0.6684, 0.6095], ["C", 0.3389, 0.001, 0.6104], ["C", 0.1712, 0.1682, 0.6101], ["C", 0.3307, 0.4976, 0.6095], ["C", 0.4977, 0.8295, 0.6106], ["C", 0.5001, 0.3348, 0.6099], ["C", 0.6613, 0.6644, 0.6099], ["C", 0.8362, 0.0003, 0.6094], ["C", 0.6689, 0.167, 0.6096], ["C", 0.8317, 0.5038, 0.6082], ["C", 0.0007, 0.8349, 0.6101], ["C", 0.9974, 0.3365, 0.6102], ["Si", 0.1662, 0.667, 0.5666], ["Si", 0.3349, 0.0002, 0.5671], ["Si", 0.1678, 0.1668, 0.5668], ["Si", 0.3333, 0.4995, 0.5666], ["Si", 0.4992, 0.8325, 0.5671], ["Si", 0.4993, 0.3337, 0.5667], ["Si", 0.6648, 0.6656, 0.5666], ["Si", 0.8341, 0.0001, 0.5666], ["Si", 0.6669, 0.1661, 0.5667], ["Si", 0.8334, 0.5009, 0.5659], ["Si", 0.0001, 0.8337, 0.5667], ["Si", 0.999, 0.334, 0.5667], ["C", 0.1667, 0.5, 0.5523], ["C", 0.3333, 0.8333, 0.5523], ["C", 0.1667, 1.0, 0.5523], ["C", 0.3333, 0.3333, 0.5523], ["C", 0.5, 0.6667, 0.5523], ["C", 0.5, 0.1667, 0.5523], ["C", 0.6667, 0.5, 0.5523], ["C", 0.8333, 0.8333, 0.5523], ["C", 0.6667, 1.0, 0.5523], ["C", 0.8333, 0.3333, 0.5523], ["C", 0.0, 0.6667, 0.5523], ["C", 0.0, 0.1667, 0.5523], ["Si", 0.1667, 0.5, 0.5092], ["Si", 0.3333, 0.8333, 0.5092], ["Si", 0.1667, 1.0, 0.5092], ["Si", 0.3333, 0.3333, 0.5092], ["Si", 0.5, 0.6667, 0.5092], ["Si", 0.5, 0.1667, 0.5092], ["Si", 0.6667, 0.5, 0.5092], ["Si", 0.8333, 0.8333, 0.5092], ["Si", 0.6667, 1.0, 0.5092], ["Si", 0.8333, 0.3333, 0.5092], ["Si", 0.0, 0.6667, 0.5092], ["Si", 0.0, 0.1667, 0.5092], ["C", 0.1667, 0.6667, 0.4949], ["C", 0.3333, 0.0, 0.4949], ["C", 0.1667, 0.1667, 0.4949], ["C", 0.3333, 0.5, 0.4949], ["C", 0.5, 0.8333, 0.4949], ["C", 0.5, 0.3333, 0.4949], ["C", 0.6667, 0.6667, 0.4949], ["C", 0.8333, 0.0, 0.4949], ["C", 0.6667, 0.1667, 0.4949], ["C", 0.8333, 0.5, 0.4949], ["C", 0.0, 0.8333, 0.4949], ["C", 0.0, 0.3333, 0.4949], ["Si", 0.1667, 0.6667, 0.4519], ["Si", 0.3333, 0.0, 0.4519], ["Si", 0.1667, 0.1667, 0.4519], ["Si", 0.3333, 0.5, 0.4519], ["Si", 0.5, 0.8333, 0.4519], ["Si", 0.5, 0.3333, 0.4519], ["Si", 0.6667, 0.6667, 0.4519], ["Si", 0.8333, 0.0, 0.4519], ["Si", 0.6667, 0.1667, 0.4519], ["Si", 0.8333, 0.5, 0.4519], ["Si", 0.0, 0.8333, 0.4519], ["Si", 0.0, 0.3333, 0.4519], ["C", 1.0, 0.5, 0.4377], ["C", 0.1667, 0.8333, 0.4377], ["C", 0.0, 0.0, 0.4377], ["C", 0.1667, 0.3333, 0.4377], ["C", 0.3333, 0.6667, 0.4377], ["C", 0.3333, 0.1667, 0.4377], ["C", 0.5, 0.5, 0.4377], ["C", 0.6667, 0.8333, 0.4377], ["C", 0.5, 1.0, 0.4377], ["C", 0.6667, 0.3333, 0.4377], ["C", 0.8333, 0.6667, 0.4377], ["C", 0.8333, 0.1667, 0.4377], ["Si", 1.0, 0.5, 0.3946], ["Si", 0.1667, 0.8333, 0.3946], ["Si", 0.0, 0.0, 0.3946], ["Si", 0.1667, 0.3333, 0.3946], ["Si", 0.3333, 0.6667, 0.3946], ["Si", 0.3333, 0.1667, 0.3946], ["Si", 0.5, 0.5, 0.3946], ["Si", 0.6667, 0.8333, 0.3946], ["Si", 0.5, 1.0, 0.3946], ["Si", 0.6667, 0.3333, 0.3946], ["Si", 0.8333, 0.6667, 0.3946], ["Si", 0.8333, 0.1667, 0.3946], ["C", 0.1667, 0.6667, 0.3802], ["C", 0.3333, 0.0, 0.3802], ["C", 0.1667, 0.1667, 0.3802], ["C", 0.3333, 0.5, 0.3802], ["C", 0.5, 0.8333, 0.3802], ["C", 0.5, 0.3333, 0.3802], ["C", 0.6667, 0.6667, 0.3802], ["C", 0.8333, 0.0, 0.3802], ["C", 0.6667, 0.1667, 0.3802], ["C", 0.8333, 0.5, 0.3802], ["C", 0.0, 0.8333, 0.3802], ["C", 0.0, 0.3333, 0.3802], ["H", 0.1667, 0.6667, 0.3559], ["H", 0.3333, 0.0, 0.3559], ["H", 0.1667, 0.1667, 0.3559], ["H", 0.3333, 0.5, 0.3559], ["H", 0.5, 0.8333, 0.3559], ["H", 0.5, 0.3333, 0.3559], ["H", 0.6667, 0.6667, 0.3559], ["H", 0.8333, 0.0, 0.3559], ["H", 0.6667, 0.1667, 0.3559], ["H", 0.8333, 0.5, 0.3559], ["H", 0.0, 0.8333, 0.3559], ["H", 0.0, 0.3333, 0.3559], ["Si", 0.005, 0.5013, 0.9994], ["Si", 0.163, 0.8344, 0.9997], ["Si", 0.9981, 0.9963, 0.0013], ["Si", 0.1637, 0.3327, 0.0006], ["Si", 0.3345, 0.6672, 0.0001], ["Si", 0.3334, 0.1688, 0.9989], ["Si", 0.504, 0.4973, 0.9995], ["Si", 0.6627, 0.8279, 0.9989], ["Si", 0.4939, 0.9978, 0.9983], ["Si", 0.6728, 0.3349, 0.9993], ["Si", 0.8342, 0.6654, 0.0034], ["Si", 0.8329, 0.164, 0.0004], ["C", 0.1685, 0.669, 0.0134], ["C", 0.3304, 0.0009, 0.0135], ["C", 0.1661, 0.1662, 0.014], ["C", 0.3351, 0.4992, 0.0134], ["C", 0.4994, 0.8343, 0.0137], ["C", 0.5023, 0.3313, 0.0136], ["C", 0.6657, 0.6642, 0.0148], ["C", 0.8308, 0.9961, 0.0136], ["C", 0.6642, 0.1637, 0.0131], ["C", 0.8371, 0.4994, 0.0148], ["C", 0.9998, 0.8329, 0.016], ["C", 0.999, 0.3331, 0.0149], ["Si", 0.1669, 0.6672, 0.0569], ["Si", 0.3327, 0.0003, 0.0568], ["Si", 0.1667, 0.1665, 0.0572], ["Si", 0.334, 0.4999, 0.0569], ["Si", 0.5, 0.8339, 0.0568], ["Si", 0.5005, 0.3326, 0.0569], ["Si", 0.6658, 0.6661, 0.0575], ["Si", 0.8324, 0.9989, 0.057], ["Si", 0.6657, 0.1658, 0.0566], ["Si", 0.8341, 0.4992, 0.0575], ["Si", 0.0004, 0.8336, 0.0581], ["Si", 0.9996, 0.3335, 0.0574], ["C", 0.1667, 0.5, 0.0715], ["C", 0.3333, 0.8333, 0.0715], ["C", 0.1667, 1.0, 0.0715], ["C", 0.3333, 0.3333, 0.0715], ["C", 0.5, 0.6667, 0.0715], ["C", 0.5, 0.1667, 0.0715], ["C", 0.6667, 0.5, 0.0715], ["C", 0.8333, 0.8333, 0.0715], ["C", 0.6667, 1.0, 0.0715], ["C", 0.8333, 0.3333, 0.0715], ["C", 0.0, 0.6667, 0.0715], ["C", 0.0, 0.1667, 0.0715], ["Si", 0.1667, 0.5, 0.1146], ["Si", 0.3333, 0.8333, 0.1146], ["Si", 0.1667, 1.0, 0.1146], ["Si", 0.3333, 0.3333, 0.1146], ["Si", 0.5, 0.6667, 0.1146], ["Si", 0.5, 0.1667, 0.1146], ["Si", 0.6667, 0.5, 0.1146], ["Si", 0.8333, 0.8333, 0.1146], ["Si", 0.6667, 1.0, 0.1146], ["Si", 0.8333, 0.3333, 0.1146], ["Si", 0.0, 0.6667, 0.1146], ["Si", 0.0, 0.1667, 0.1146], ["C", 0.1667, 0.6667, 0.129], ["C", 0.3333, 0.0, 0.129], ["C", 0.1667, 0.1667, 0.129], ["C", 0.3333, 0.5, 0.129], ["C", 0.5, 0.8333, 0.129], ["C", 0.5, 0.3333, 0.129], ["C", 0.6667, 0.6667, 0.129], ["C", 0.8333, 0.0, 0.129], ["C", 0.6667, 0.1667, 0.129], ["C", 0.8333, 0.5, 0.129], ["C", 0.0, 0.8333, 0.129], ["C", 0.0, 0.3333, 0.129], ["Si", 0.1667, 0.6667, 0.172], ["Si", 0.3333, 0.0, 0.172], ["Si", 0.1667, 0.1667, 0.172], ["Si", 0.3333, 0.5, 0.172], ["Si", 0.5, 0.8333, 0.172], ["Si", 0.5, 0.3333, 0.172], ["Si", 0.6667, 0.6667, 0.172], ["Si", 0.8333, 0.0, 0.172], ["Si", 0.6667, 0.1667, 0.172], ["Si", 0.8333, 0.5, 0.172], ["Si", 0.0, 0.8333, 0.172], ["Si", 0.0, 0.3333, 0.172], ["C", 1.0, 0.5, 0.1862], ["C", 0.1667, 0.8333, 0.1862], ["C", 0.0, 0.0, 0.1862], ["C", 0.1667, 0.3333, 0.1862], ["C", 0.3333, 0.6667, 0.1862], ["C", 0.3333, 0.1667, 0.1862], ["C", 0.5, 0.5, 0.1862], ["C", 0.6667, 0.8333, 0.1862], ["C", 0.5, 1.0, 0.1862], ["C", 0.6667, 0.3333, 0.1862], ["C", 0.8333, 0.6667, 0.1862], ["C", 0.8333, 0.1667, 0.1862], ["Si", 1.0, 0.5, 0.2293], ["Si", 0.1667, 0.8333, 0.2293], ["Si", 0.0, 0.0, 0.2293], ["Si", 0.1667, 0.3333, 0.2293], ["Si", 0.3333, 0.6667, 0.2293], ["Si", 0.3333, 0.1667, 0.2293], ["Si", 0.5, 0.5, 0.2293], ["Si", 0.6667, 0.8333, 0.2293], ["Si", 0.5, 1.0, 0.2293], ["Si", 0.6667, 0.3333, 0.2293], ["Si", 0.8333, 0.6667, 0.2293], ["Si", 0.8333, 0.1667, 0.2293], ["C", 0.1667, 0.6667, 0.2436], ["C", 0.3333, 0.0, 0.2436], ["C", 0.1667, 0.1667, 0.2436], ["C", 0.3333, 0.5, 0.2436], ["C", 0.5, 0.8333, 0.2436], ["C", 0.5, 0.3333, 0.2436], ["C", 0.6667, 0.6667, 0.2436], ["C", 0.8333, 0.0, 0.2436], ["C", 0.6667, 0.1667, 0.2436], ["C", 0.8333, 0.5, 0.2436], ["C", 0.0, 0.8333, 0.2436], ["C", 0.0, 0.3333, 0.2436], ["H", 0.1667, 0.6667, 0.268], ["H", 0.3333, 0.0, 0.268], ["H", 0.1667, 0.1667, 0.268], ["H", 0.3333, 0.5, 0.268], ["H", 0.5, 0.8333, 0.268], ["H", 0.5, 0.3333, 0.268], ["H", 0.6667, 0.6667, 0.268], ["H", 0.8333, 0.0, 0.268], ["H", 0.6667, 0.1667, 0.268], ["H", 0.8333, 0.5, 0.268], ["H", 0.0, 0.8333, 0.268], ["H", 0.0, 0.3333, 0.268], ["O", 0.8364, 0.1432, 0.6613], ["O", 0.544, 0.0021, 0.6623], ["O", 0.0511, 0.3784, 0.8315], ["Be", 0.733, 0.742, 0.6776], ["O", 0.5328, 0.3676, 0.7385], ["O", 0.8493, 0.6767, 0.9664], ["O", 0.3765, 0.1054, 0.7232], ["O", 0.3191, 0.3661, 0.8396], ["Be", 0.0579, 0.7017, 0.7438], ["O", 0.1364, 0.9397, 0.7941], ["Zr", 0.4415, 0.4664, 0.884], ["O", 0.908, 0.7789, 0.9179], ["Be", 0.4981, 0.705, 0.9471], ["O", 0.7594, 0.1861, 0.9005], ["Be", 0.811, 0.5114, 0.6726], ["O", 0.0199, 0.5001, 0.9617], ["Be", 0.7414, 0.7116, 0.802], ["O", 0.9963, 0.6212, 0.8135], ["O", 0.8106, 0.8775, 0.7959], ["Zr", 0.2309, 0.8234, 0.8041], ["O", 0.6842, 0.8419, 0.6609], ["O", 0.172, 0.0193, 0.911], ["O", 0.2963, 0.3357, 0.9166], ["O", 0.3699, 0.2865, 0.7843], ["O", 0.9741, 0.5299, 0.6609], ["O", 0.3434, 0.667, 0.9623], ["Zr", 0.3504, 0.6422, 0.7591], ["O", 0.0067, 0.5611, 0.7233], ["O", 0.2234, 0.7511, 0.906], ["O", 0.5453, 0.3582, 0.8549], ["O", 0.4366, 0.0097, 0.7932], ["O", 0.0148, 0.9962, 0.721], ["Zr", 0.6025, 0.9449, 0.7943], ["Be", 0.692, 0.6932, 0.857], ["Be", 0.6856, 0.0024, 0.6744], ["O", 0.5337, 0.3652, 0.9143], ["O", 0.729, 0.0328, 0.8288], ["O", 0.9786, 0.104, 0.9001], ["Be", 0.8387, 0.9733, 0.8313], ["O", 0.3624, 0.1622, 0.6623], ["Zr", 0.7158, 0.5901, 0.7395], ["O", 0.9993, 0.1122, 0.8396], ["O", 0.7356, 0.4886, 0.704], ["O", 0.7011, 0.3536, 0.9622], ["Zr", 0.5286, 0.1849, 0.7633], ["Zr", 0.6284, 0.2706, 0.8844], ["O", 0.7887, 0.3082, 0.8494], ["Be", 0.7021, 0.1116, 0.7302], ["Zr", 0.0024, 0.1587, 0.6944], ["Zr", 0.5244, 0.4299, 0.815], ["O", 0.8105, 0.6636, 0.6605], ["O", 0.2272, 0.238, 0.7034], ["Be", 0.6619, 0.8519, 0.725], ["Be", 0.9822, 0.8232, 0.9512], ["O", 0.8023, 0.454, 0.9076], ["O", 0.7703, 0.6396, 0.8302], ["Be", 0.396, 0.3628, 0.7526], ["Zr", 0.8825, 0.4088, 0.8078], ["Be", 0.1673, 0.7544, 0.8725], ["Zr", 0.9773, 0.9158, 0.8846], ["O", 0.4641, 0.9884, 0.9613], ["Zr", 0.2958, 0.4581, 0.6929], ["Zr", 0.3119, 0.5836, 0.8346], ["Zr", 0.1454, 0.2655, 0.8099], ["Zr", 0.2278, 0.5629, 0.9209], ["O", 0.9156, 0.7156, 0.7557], ["O", 0.1934, 0.7128, 0.7662], ["O", 0.939, 0.3763, 0.7685], ["O", 0.6582, 0.3484, 0.7931], ["O", 0.6412, 0.8011, 0.9625], ["O", 0.6491, 0.2104, 0.7191], ["O", 0.153, 0.3263, 0.9635], ["O", 0.272, 0.5244, 0.8774], ["O", 0.4708, 0.4867, 0.6638], ["Be", 0.9324, 0.6834, 0.8363], ["O", 0.7363, 0.0099, 0.7109], ["O", 0.3323, 0.1823, 0.9604], ["O", 0.0454, 0.7883, 0.8606], ["O", 0.1781, 0.8478, 0.6612], ["O", 0.143, 0.8417, 0.9622], ["O", 0.6223, 0.5957, 0.781], ["O", 0.5244, 0.6167, 0.8412], ["O", 0.2916, 0.6295, 0.6604], ["O", 0.0255, 0.0152, 0.6619], ["O", 0.5169, 0.487, 0.9618], ["O", 0.2476, 0.7359, 0.8453], ["Zr", 0.1221, 0.1636, 0.9341], ["O", 0.4579, 0.0798, 0.8962], ["Zr", 0.9218, 0.2349, 0.8695], ["Zr", 0.7207, 0.5621, 0.929], ["O", 0.6838, 0.3547, 0.6583], ["O", 0.8394, 0.17, 0.9634], ["O", 0.051, 0.3443, 0.7143], ["O", 0.6784, 0.1084, 0.7647], ["O", 0.803, 0.8604, 0.8581], ["Zr", 0.1492, 0.6733, 0.69], ["Be", 0.4219, 0.3381, 0.9412], ["Be", 0.9918, 0.4187, 0.736], ["O", 0.2887, 0.6347, 0.715], ["O", 0.4449, 0.6263, 0.9168], ["O", 0.56, 0.8146, 0.7523], ["O", 0.1456, 0.8272, 0.7181], ["O", 0.0019, 0.9824, 0.9637], ["O", 0.7014, 0.7379, 0.7125], ["Zr", 0.1972, 0.0168, 0.6963], ["O", 0.1442, 0.3262, 0.6599], ["O", 0.3794, 0.4829, 0.7371], ["Zr", 0.3206, 0.962, 0.9282], ["O", 0.6596, 0.6155, 0.8892], ["Zr", 0.994, 0.9472, 0.7673], ["Zr", 0.5409, 0.2812, 0.6955], ["Zr", 0.8593, 0.3289, 0.9367], ["O", 0.2624, 0.4839, 0.7919], ["O", 0.032, 0.3851, 0.9053], ["O", 0.0504, 0.1495, 0.7737], ["O", 0.4106, 0.7568, 0.8024]]}, "definitions": "The barrier for holes is the channel's valence edge less the insulator's, and that for electrons is the insulator's conduction edge less the channel's. By our own rule, the glass's valence edge passes over one filled level for every 20 anions, which in oxides usually puts it 0.2 to 0.7 eV under the highest, and with nitrogen can put it further. Its conduction edge passes over up to as many empty levels that are spread over fewer than ten atoms.", "run_times": ["r²SCAN and HSE06 on the channel's crystal (8 atoms): 8 s on 16 vCPUs (Intel Xeon).", "melt, quench and vibrations of the glass with PET-MAD, 6 runs (112 atoms): 928 to 2,908 s each on 4 vCPUs (AMD EPYC, Intel Xeon).", "r²SCAN relaxation of the glass in the DFT code, 6 runs (112 atoms): 123 to 518 s each on 16 vCPUs (AMD EPYC, Intel Xeon).", "levels of the glass in the DFT code, once with HSE06 and twice with dielectric-dependent PBE0, 6 runs (112 atoms): 286 to 449 s each on 16 vCPUs (AMD EPYC, Intel Xeon).", "melt and quench of the insulator on the channel with PET-MAD, 10 runs (284 atoms): 678 to 1,928 s each on 16 vCPUs (Intel Xeon).", "r²SCAN relaxation of the stack in the DFT code, 10 runs (380 atoms): 166 to 550 s each on 16 vCPUs (AMD EPYC, Intel Xeon)."]}